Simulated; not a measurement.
{"series": "Guests put into the same voids of amorphous Ru₅₀Ta₅₀, in which only the guest changes", "guest": "V", "host": "amorphous Ru₅₀Ta₅₀", "what": "One extra V atom, put in turn into each cell's roomiest void and the roomiest that lies 4.5 Å or more from that, and the lowest way that was found out of the place in which it comes to rest. That can be the site of a host atom, which it has pushed away. These are single hops, often uphill or with neighbours moving too, and not a path across the film.", "method": "Plane-wave PAW DFT in our DFT code, in neutral cells at the host's own lattice, with a Gaussian smearing of 0.1 eV and no vibrational terms. r²SCAN relaxed the atoms to about 0.025 eV/Å, and ran climbing-image elastic bands to 0.06, at the one k-point (¼, ¼, ¼) and without the program's default test that a top has only one unstable direction. Its energies are single points with a search for lower electronic states, on a shifted 2×2×2 mesh, with a smooth cutoff centred on 510 eV, and are extrapolated to no smearing. PBEsol and RPBE have the same structures, scaled to the host's volume in that functional, with no relaxation or search of their own, so a very low barrier can come out negative. They start from r²SCAN's state, or for a foreign guest from V to Ni afresh, with a moment on it.", "search": "The learned potential PET-MAD-S 1.6 let the guest fall, up to six times, to any lower state that it found within 2 Å or behind a barrier under 0.3 eV. It then pulled it in up to 16 directions until it rested in a well 2 Å or more away, and relaxed up to six of those paths. r²SCAN ran up to four of the lowest. From r²SCAN's start, another learned potential then made bands to up to 32 points around the guest, and r²SCAN ran up to three of the lowest. Where r²SCAN met a lower start, both searches proposed again from there, for up to six rounds in all. r²SCAN's lowest band from the last start that moves the guest 1.8 Å or more is given, with any that ends in a well preferred. In 1 of the voids a like guest's result pointed to a much lower path or site, so its path, or its whole structure with this guest in its place, was tried too, with more rounds from any lower start. ", "definitions": "The solution energy is the cell's with the guest, less the host's and that of an atom of the guest's element. Where the host relaxed to a lower state once the guest was taken out, that state is the reference (host_settled_by_eV). The barrier is the path's top over its start, and the top over the element is the sum of those two. Any settling of the glass along the path counts in its top and end. An element's reference is its crystal, relaxed in each functional: body-centred cubic V. A rate is (kT/h) exp(−barrier/kT), with that prefactor assumed, for a guest that is already at the start. It ignores the hop back, and so is no rate of diffusion. Neighbours lie within 0.45 Å of the sum of the two covalent radii. Charges and volumes are Bader's, and are null where the program warned of unstable basins at or beside the guest, and for Be, whose charges proved erratic. Moments are Hirshfeld's, and in a host that is otherwise no magnet a small one on the cell alone may be an artefact. atoms_near lists those within 3.6 Å of the guest, by their x, y and z from it in Å. band is at the one k-point, and gives each image's distance of the guest from its start in Å, and its energy in eV. Of the other bands, an unfinished one was usually stopped as too high, so its top is no saddle, and one to no well ends under 0.05 eV below its top. band's_warnings are the program's own codes. estimated_change_at_a_relaxed_volume_eV comes from the pressures and the bulk modulus, and isn't included in any value.", "lab_check": "This missed its check. In 16 scored cases in glasses of metals alone, the main method's mean barrier was on average 48% from the measured activation energy of diffusion (Hahn et al., 1987; Dörner and Mehrer, 1991; Sharma et al., 1994; Faupel et al., 2003; Rigoni et al., 2024), and too low in all, where our mark was 20%. So these single hops' barriers and rates shouldn't be taken for those of long-range diffusion. Changes between guests in one glass were off by a mean of 0.18 eV, or 65% of their measured size, and 8 of the 8 over 0.3 eV had the right sign. Ag's mean barrier in CuZr was 32% over a doubtful measurement that we had set aside beforehand. No solution energy was checked.", "known_errors": "Sites differ, so in nitrides and carbides a case's mean solution energy has a standard error of about 0.24 eV (34% of its typical size), and its mean barrier one of 0.23 eV (18%). In other hosts those are 0.16 eV (26%) and 0.18 eV (16%). A missed path leaves a barrier too high, and a missed site leaves a solution energy too high and usually its barrier too low. A settling of the glass that no run exposed counts as binding, and leaves a solution energy too low. The later rounds of the search lowered the first round's top by over 0.1 eV in 161 of 791 voids. In 5% of hops the motion across the top is chiefly the host's, so the barrier of the guest's own step may differ. In 15 cases, a search twice as hard from another seed moved 90 solution energies by a mean of 0.24 eV (31% of their mean size): 22 down and 14 up by over 0.1 eV, and at worst by 2.0. It moved 88 barriers by a mean of 0.29 eV (22% of their mean size): 22 down and 24 up by over 0.1 eV, and at worst by 2.5. It moved those 15 cases' mean barriers by a mean of 0.16 eV (12% of their mean size). Going from the one k-point to the mesh moved 1309 barriers of voids and vacancies by a mean of 0.05 eV (5% of their mean size), and a 3×3×3 mesh then moved 16 voids' barriers by a mean of 0.02 eV (1% of their mean size). VASP's r²SCAN, on the same structures, differed from 23 barriers by a mean of 0.005 eV (0.5% of their mean size). The test of a top's order left 13 voids' barriers unchanged, 12 of them in metallic glasses. Three more, in trial cells of nitrides, gave no comparison, as the repeat found a lower start. No larger cell was tried.", "the_host": {"cells": "3 periodic cells with no surface, chosen from four or five for a low energy and no strong Bragg peak, though so small a cell can be partly ordered or demixed. Learned potentials quenched them from the melt (NEP89, under 1 GPa, at about 9 K/ps; PET-MAD-S 1.6 at about 60 and 70 K/ps). The learned PET-MAD-S 1.6 annealed each briefly and kept whichever of 550 or more local disturbances, swaps of unlike atoms among them, lowered it, and r²SCAN relaxed it to about zero stress. Such a glass can still settle further, and a deposited film can be more porous, less pure or crystalline.", "atoms_in_a_cell": {"Ru": 50, "Ta": 50}, "in_r²SCAN_without_spin": {"density_g_cm3": 14.5, "one_cell's_rough_bulk_modulus_GPa": 250, "states_at_the_Fermi_level_per_eV_and_atom": 0.72, "mean_Bader_charges_e": {"Ru": -1.0, "Ta": 1.0}}}, "over_the_voids": {"solution_energy_eV": {"count": 6, "mean": {"r²SCAN": 0.21, "PBEsol": 0.22, "RPBE": 0.23}, "r²SCAN's_range": [-0.46, 0.94], "r²SCAN's_standard_error": 0.21, "methods'_agreement_beyond_0.05_eV": {"on_each_member's_sign": {"agree": 5, "disagree": 0, "too_close_to_tell": 1}, "on_each_pair's_order": {"agree": 14, "disagree": 1}}}, "barrier_eV": {"count": 6, "mean": {"r²SCAN": 1.24, "PBEsol": 1.19, "RPBE": 1.13}, "r²SCAN's_range": [0.72, 1.89], "r²SCAN's_standard_error": 0.23, "methods'_agreement_beyond_0.05_eV": {"on_each_member's_sign": {"agree": 6, "disagree": 0}, "on_each_pair's_order": {"agree": 11, "disagree": 0, "too_close_to_tell": 4}}}, "top_over_the_element_eV": {"count": 6, "mean": {"r²SCAN": 1.44, "PBEsol": 1.42, "RPBE": 1.36}, "r²SCAN's_range": [0.95, 1.86], "r²SCAN's_standard_error": 0.14, "methods'_agreement_beyond_0.05_eV": {"on_each_member's_sign": {"agree": 6, "disagree": 0}, "on_each_pair's_order": {"agree": 13, "disagree": 0, "too_close_to_tell": 2}}}}, "voids": [{"cell": 1, "solution_energy_eV": {"r²SCAN": -0.46, "PBEsol": -0.48, "RPBE": -0.39}, "barrier_eV": {"r²SCAN": 1.89, "PBEsol": 1.86, "RPBE": 1.71}, "top_over_the_element_eV": {"r²SCAN": 1.43, "PBEsol": 1.37, "RPBE": 1.33}, "end_over_start_eV": {"r²SCAN": 1.51, "PBEsol": 1.55, "RPBE": 1.42}, "log10_of_the_hop's_rate_per_s": {"100 °C": {"r²SCAN": -12.7, "PBEsol": -12.2, "RPBE": -10.3, "spread": 2.4}, "400 °C": {"r²SCAN": -1.0, "PBEsol": -0.8, "RPBE": 0.3, "spread": 1.3}}, "in_r²SCAN": {"start's_distance_from_the_void_Å": 1.0, "at_the_start": {"neighbours": {"Ru": {"count": 7, "shortest_Å": 2.23, "mean_Å": 2.79}, "Ta": {"count": 7, "shortest_Å": 2.57, "mean_Å": 3.0}}, "charge_e": 0.81, "volume_Å³": 10.5, "moment_μB": 0.5, "cell's_moment_μB": 0.6, "moment's_size_in_each_method_μB": {"r²SCAN": 0.5, "PBEsol": 0.0, "RPBE": 0.0}, "atoms_near": "Ru 1.20 -1.58 1.02; Ta -1.52 1.80 -1.03; Ru -1.42 -0.89 -2.08; Ru 2.02 1.73 -0.64; Ta -1.04 -0.87 2.42; Ta 0.89 0.33 -2.62; Ru 0.91 0.89 2.48; Ru -2.80 -0.56 0.33; Ta -1.22 -2.74 0.06; Ta 0.13 2.91 0.98; Ru -1.85 1.58 1.93; Ru 0.99 -2.42 -1.73; Ta 2.95 -1.10 -0.97; Ta 3.16 0.40 1.45"}, "host_atoms_displaced_over_1_Å_at_the_start": {}, "rise_in_the_cell's_pressure_on_insertion_GPa": 1.72, "estimated_change_at_a_relaxed_volume_eV": {"solution_energy": -0.06, "barrier": -0.07}, "at_the_top": {"neighbours": {"Ru": {"count": 6, "shortest_Å": 2.36, "mean_Å": 2.92}, "Ta": {"count": 6, "shortest_Å": 2.66, "mean_Å": 2.96}}, "charge_e": 0.76, "volume_Å³": 11.8, "moment_μB": 0.8, "cell's_moment_μB": 0.8, "moment's_size_in_each_method_μB": {"r²SCAN": 0.8, "PBEsol": 0.0, "RPBE": 0.0}}, "moving_most_across_the_top": "the guest", "at_the_end": {"neighbours": {"Ru": {"count": 5, "shortest_Å": 2.3, "mean_Å": 2.77}, "Ta": {"count": 6, "shortest_Å": 2.51, "mean_Å": 2.78}}, "charge_e": 0.56, "volume_Å³": 11.2, "moment_μB": 0.6, "cell's_moment_μB": 0.7, "moment's_size_in_each_method_μB": {"r²SCAN": 0.6, "PBEsol": 0.0, "RPBE": 0.0}}, "jump_Å": 3.01, "neighbours_left_behind": 9, "other_atoms_that_moved_over_1_Å": ["Ru 1.2"], "band": [[0.0, 0.0], [0.3, 0.16], [0.5, 0.13], [0.7, 0.36], [0.8, 0.45], [1.1, 0.49], [1.8, 1.29], [2.3, 1.75], [2.7, 1.61], [2.9, 1.44], [3.0, 1.41]], "other_bands'_tops_eV": ["1.75", "2.34 (unfinished)", "2.34 (unfinished)", "2.43 (unfinished)"], "moved_with_spin": true, "rise_in_the_cell's_pressure_from_start_to_top_GPa": 0.84}}, {"cell": 1, "solution_energy_eV": {"r²SCAN": 0.46, "PBEsol": 0.31, "RPBE": 0.42}, "barrier_eV": {"r²SCAN": 1.4, "PBEsol": 1.43, "RPBE": 1.29}, "top_over_the_element_eV": {"r²SCAN": 1.86, "PBEsol": 1.75, "RPBE": 1.71}, "end_over_start_eV": {"r²SCAN": 1.29, "PBEsol": 1.37, "RPBE": 1.23}, "log10_of_the_hop's_rate_per_s": {"100 °C": {"r²SCAN": -6.0, "PBEsol": -6.5, "RPBE": -4.6, "spread": 1.9}, "400 °C": {"r²SCAN": 2.7, "PBEsol": 2.4, "RPBE": 3.5, "spread": 1.1}}, "in_r²SCAN": {"start's_distance_from_the_void_Å": 0.5, "at_the_start": {"neighbours": {"Ru": {"count": 6, "shortest_Å": 2.23, "mean_Å": 2.66}, "Ta": {"count": 6, "shortest_Å": 2.58, "mean_Å": 2.89}}, "charge_e": 0.79, "volume_Å³": 10.1, "moment_μB": 0.0, "atoms_near": "Ru -0.17 -0.36 -2.20; Ru 0.11 2.34 0.65; Ru -1.45 -1.90 0.61; Ta -2.07 1.00 1.16; Ta 2.39 0.38 1.08; Ta 0.75 -2.68 -0.55; Ru 1.11 -1.81 1.97; Ta 1.34 1.85 -1.86; Ru -0.14 0.60 2.88; Ru 2.45 -0.58 -1.63; Ta -2.70 -0.44 -1.40; Ta -1.61 2.46 -1.47"}, "host_atoms_displaced_over_1_Å_at_the_start": {}, "rise_in_the_cell's_pressure_on_insertion_GPa": 1.99, "estimated_change_at_a_relaxed_volume_eV": {"solution_energy": -0.08, "barrier": -0.03}, "at_the_top": {"neighbours": {"Ru": {"count": 7, "shortest_Å": 2.22, "mean_Å": 2.79}, "Ta": {"count": 5, "shortest_Å": 2.58, "mean_Å": 2.88}}, "charge_e": 0.81, "volume_Å³": 10.1, "moment_μB": 0.0, "atoms_near": "Ru -1.22 -0.70 -1.72; Ru 2.02 -0.80 0.80; Ru 0.54 1.77 1.49; Ta -0.31 -1.25 2.24; Ta -1.39 2.10 -0.58; Ta 1.38 -1.46 -1.96; Ru -2.17 0.60 1.95; Ta 2.63 1.41 -0.65; Ru 0.35 1.05 -2.90; Ru -2.24 -2.18 0.42; Ta -3.36 0.12 -0.42; Ru 0.50 -3.30 0.67; Ru 0.80 3.30 -0.93"}, "moving_most_across_the_top": "the guest", "at_the_end": {"neighbours": {"Ru": {"count": 6, "shortest_Å": 2.13, "mean_Å": 2.61}, "Ta": {"count": 6, "shortest_Å": 2.38, "mean_Å": 3.0}}, "charge_e": 0.83, "volume_Å³": 9.8, "moment_μB": 0.0}, "jump_Å": 2.36, "neighbours_left_behind": 6, "other_atoms_that_moved_over_1_Å": [], "band": [[0.0, 0.0], [0.4, 0.25], [0.8, 0.28], [1.2, 0.4], [1.6, 0.13], [1.6, 0.33], [1.6, 1.2], [1.9, 1.51], [2.4, 1.31]], "other_bands'_tops_eV": ["1.86", "2.04", "1.99 (unfinished)", "1.99 (unfinished)", "2.41 (unfinished)"], "moved_with_spin": false, "rise_in_the_cell's_pressure_from_start_to_top_GPa": 0.36}}, {"cell": 2, "took_the_site_of_a_host_atom": "Ta", "solution_energy_eV": {"r²SCAN": -0.25, "PBEsol": -0.05, "RPBE": -0.08}, "barrier_eV": {"r²SCAN": 1.86, "PBEsol": 1.6, "RPBE": 1.6}, "top_over_the_element_eV": {"r²SCAN": 1.61, "PBEsol": 1.56, "RPBE": 1.52}, "end_over_start_eV": {"r²SCAN": -0.42, "PBEsol": -0.53, "RPBE": -0.43}, "log10_of_the_hop's_rate_per_s": {"100 °C": {"r²SCAN": -12.3, "PBEsol": -8.8, "RPBE": -8.7, "spread": 3.6}, "400 °C": {"r²SCAN": -0.8, "PBEsol": 1.1, "RPBE": 1.2, "spread": 2.0}}, "in_r²SCAN": {"start's_distance_from_the_void_Å": 1.7, "at_the_start": {"neighbours": {"Ru": {"count": 7, "shortest_Å": 2.53, "mean_Å": 2.98}, "Ta": {"count": 7, "shortest_Å": 2.7, "mean_Å": 3.02}}, "charge_e": 0.82, "volume_Å³": 12.1, "moment_μB": 1.6, "cell's_moment_μB": 1.5, "moment's_size_in_each_method_μB": {"r²SCAN": 1.6, "PBEsol": 0.4, "RPBE": 1.1}, "atoms_near": "Ru -1.13 0.82 2.11; Ta 1.06 -1.04 -2.26; Ta -2.71 -0.22 0.34; Ru 2.45 -1.43 0.29; Ru -0.48 0.89 -2.68; Ru 0.96 2.39 1.33; Ta 2.62 1.18 -0.73; Ta -0.67 -1.76 2.41; Ru -1.48 -1.74 -2.11; Ta 0.40 2.88 -1.13; Ru -2.19 2.12 -0.94; Ta 1.70 0.29 2.80; Ta 0.44 -3.25 -0.27; Ru -1.97 -2.76 0.40"}, "host_atoms_displaced_over_1_Å_at_the_start": {"Ru": 1, "Ta": 2}, "rise_in_the_cell's_pressure_on_insertion_GPa": 2.27, "estimated_change_at_a_relaxed_volume_eV": {"solution_energy": -0.11, "barrier": -0.07}, "at_the_top": {"neighbours": {"Ru": {"count": 4, "shortest_Å": 2.27, "mean_Å": 2.56}, "Ta": {"count": 8, "shortest_Å": 2.64, "mean_Å": 3.19}}, "charge_e": 0.63, "volume_Å³": 12.3, "moment_μB": 0.0, "atoms_near": "Ru 1.51 1.70 -0.05; Ru -2.35 0.07 -0.03; Ta -0.31 -2.51 0.77; Ta 2.15 -0.58 1.45; Ru -0.90 2.45 -0.62; Ta -1.46 -1.29 -1.97; Ru 0.28 1.38 2.56; Ta -1.87 2.17 1.72; Ta 0.58 1.87 -2.75; Ta -2.60 -0.94 2.18; Ta 2.96 0.48 -1.94; Ru -2.06 1.36 -2.60"}, "moving_most_across_the_top": "the guest", "at_the_end": {"neighbours": {"Ru": {"count": 6, "shortest_Å": 2.43, "mean_Å": 2.75}, "Ta": {"count": 6, "shortest_Å": 2.55, "mean_Å": 2.81}}, "charge_e": 0.65, "volume_Å³": 10.9, "moment_μB": 0.0}, "jump_Å": 2.5, "neighbours_left_behind": 8, "other_atoms_that_moved_over_1_Å": ["Ta 2.5", "Ru 2.5"], "band": [[0.0, 0.0], [0.1, 0.04], [0.6, 0.4], [1.1, 0.83], [1.1, 1.23], [0.9, 1.2], [1.7], [2.5, 1.15], [2.7, 0.45], [2.5, -0.03], [2.5, -0.41]], "other_bands'_tops_eV": ["2.24 (unfinished)", "4.09 (unfinished)"], "moved_with_spin": true}}, {"cell": 2, "solution_energy_eV": {"r²SCAN": 0.94, "PBEsol": 0.94, "RPBE": 0.9}, "barrier_eV": {"r²SCAN": 0.72, "PBEsol": 0.79, "RPBE": 0.71}, "top_over_the_element_eV": {"PBEsol": 1.73, "RPBE": 1.62}, "end_over_start_eV": {"r²SCAN": -0.43, "PBEsol": -0.27, "RPBE": -0.33}, "log10_of_the_hop's_rate_per_s": {"100 °C": {"r²SCAN": 3.2, "PBEsol": 2.2, "RPBE": 3.2, "spread": 1.0}, "400 °C": {"r²SCAN": 7.8, "PBEsol": 7.2, "RPBE": 7.8, "spread": 0.6}}, "in_r²SCAN": {"start's_distance_from_the_void_Å": 1.2, "at_the_start": {"neighbours": {"Ru": {"count": 5, "shortest_Å": 2.3, "mean_Å": 2.63}, "Ta": {"count": 6, "shortest_Å": 2.58, "mean_Å": 2.85}}, "charge_e": 0.68, "volume_Å³": 10.4, "moment_μB": 0.0, "atoms_near": "Ru 1.79 -1.28 -0.68; Ru 1.14 -0.49 2.10; Ru -0.87 1.99 -1.11; Ta -1.55 -1.09 1.74; Ru -0.95 -2.42 -0.54; Ta 1.69 1.52 -1.40; Ta 0.08 2.20 1.57; Ta -0.66 -0.79 -2.59; Ta -2.99 -0.06 -0.62; Ta 0.79 -2.98 1.18; Ru 2.86 1.47 0.77; Ru -2.70 1.81 1.20"}, "host_atoms_displaced_over_1_Å_at_the_start": {"Ta": 1}, "rise_in_the_cell's_pressure_on_insertion_GPa": 2.3, "estimated_change_at_a_relaxed_volume_eV": {"solution_energy": -0.12, "barrier": -0.04}, "at_the_top": {"neighbours": {"Ru": {"count": 5, "shortest_Å": 2.31, "mean_Å": 2.62}, "Ta": {"count": 7, "shortest_Å": 2.5, "mean_Å": 2.99}}, "charge_e": 0.8, "volume_Å³": 10.5, "moment_μB": 0.0, "atoms_near": "Ru -0.43 2.14 0.76; Ru 1.83 -0.50 1.48; Ta 0.17 -2.25 -1.08; Ru 2.27 -0.39 -1.33; Ta -1.73 1.47 -1.54; Ru -0.50 -2.47 1.32; Ta -2.64 0.12 1.10; Ta 2.17 1.86 0.28; Ru -2.18 -0.98 -1.61; Ta 1.03 1.92 -2.27; Ta -0.88 -0.71 3.14; Ta -0.21 -0.22 -3.48"}, "moving_most_across_the_top": "Ru, 3.7 Å from the guest", "at_the_end": {"neighbours": {"Ru": {"count": 5, "shortest_Å": 2.32, "mean_Å": 2.49}, "Ta": {"count": 7, "shortest_Å": 2.73, "mean_Å": 3.04}}, "charge_e": 0.92, "volume_Å³": 9.9, "moment_μB": 0.0}, "jump_Å": 2.03, "neighbours_left_behind": 4, "other_atoms_that_moved_over_1_Å": ["Ru 2.1", "Ta 2.0", "Ru 1.4", "Ru 1.3"], "band": [[0.0, 0.0], [0.0, 0.2], [0.0, 0.21], [0.4, 0.17], [0.7, 0.11], [0.9, 0.51], [1.6, 0.84], [1.8], [1.9, 0.29], [2.0, -0.03], [2.0, -0.33]], "other_bands'_tops_eV": ["1.14", "1.26", "1.12 (unfinished)", "1.12 (unfinished)", "1.28 (unfinished)", "1.47 (unfinished)"], "moved_with_spin": true, "rise_in_the_cell's_pressure_from_start_to_top_GPa": 0.38}}, {"cell": 3, "solution_energy_eV": {"r²SCAN": 0.37, "PBEsol": 0.42, "RPBE": 0.37}, "barrier_eV": {"r²SCAN": 0.76, "PBEsol": 0.72, "RPBE": 0.7}, "top_over_the_element_eV": {"r²SCAN": 1.14, "PBEsol": 1.15, "RPBE": 1.07}, "end_over_start_eV": {"r²SCAN": 0.63, "PBEsol": 0.56, "RPBE": 0.56}, "log10_of_the_hop's_rate_per_s": {"100 °C": {"r²SCAN": 2.6, "PBEsol": 3.1, "RPBE": 3.4, "spread": 0.8}, "400 °C": {"r²SCAN": 7.4, "PBEsol": 7.7, "RPBE": 7.9, "spread": 0.5}}, "in_r²SCAN": {"start's_distance_from_the_void_Å": 3.4, "at_the_start": {"neighbours": {"Ru": {"count": 6, "shortest_Å": 2.43, "mean_Å": 2.98}, "Ta": {"count": 7, "shortest_Å": 2.61, "mean_Å": 2.82}}, "charge_e": 0.61, "volume_Å³": 11.3, "moment_μB": 0.0}, "host_atoms_displaced_over_1_Å_at_the_start": {}, "rise_in_the_cell's_pressure_on_insertion_GPa": 1.92, "estimated_change_at_a_relaxed_volume_eV": {"solution_energy": -0.07, "barrier": -0.05}, "at_the_top": {"neighbours": {"Ru": {"count": 4, "shortest_Å": 2.65, "mean_Å": 2.92}, "Ta": {"count": 9, "shortest_Å": 2.3, "mean_Å": 2.96}}, "charge_e": 0.35, "volume_Å³": 11.8, "moment_μB": 0.0, "atoms_near": "Ta 0.80 -2.09 0.55; Ta -0.83 1.48 -1.60; Ru 0.37 2.44 0.96; Ta 2.23 0.22 1.54; Ru -2.20 1.32 0.91; Ta 0.29 -1.35 -2.35; Ta -0.52 0.41 2.69; Ru -1.71 -2.24 -0.84; Ta -3.23 -0.32 -0.76; Ta 3.04 -0.59 -1.31; Ru 1.70 1.17 -2.66; Ta -2.41 -1.60 1.83"}, "moving_most_across_the_top": "the guest", "at_the_end": {"neighbours": {"Ru": {"count": 3, "shortest_Å": 2.41, "mean_Å": 2.65}, "Ta": {"count": 8, "shortest_Å": 2.46, "mean_Å": 2.82}}, "charge_e": 0.42, "volume_Å³": 11.4, "moment_μB": 0.0}, "jump_Å": 3.03, "neighbours_left_behind": 8, "other_atoms_that_moved_over_1_Å": [], "band": [[0.0, 0.0], [0.1, 0.03], [0.6, 0.42], [1.2, 0.49], [1.4, 0.33], [1.4, 0.37], [1.4, 0.33], [2.1, 0.77], [2.5, 0.67], [2.8, 0.71], [3.0, 0.56]], "other_bands'_tops_eV": ["0.77", "1.77", "1.43 (unfinished)", "1.90 (unfinished)", "2.63 (unfinished)"], "moved_with_spin": false, "rise_in_the_cell's_pressure_from_start_to_top_GPa": 0.57}}, {"cell": 3, "solution_energy_eV": {"r²SCAN": 0.17, "PBEsol": 0.19, "RPBE": 0.17}, "barrier_eV": {"r²SCAN": 0.78, "PBEsol": 0.75, "RPBE": 0.74}, "top_over_the_element_eV": {"r²SCAN": 0.95, "PBEsol": 0.94}, "end_over_start_eV": {"r²SCAN": 0.12, "PBEsol": 0.03, "RPBE": 0.1}, "log10_of_the_hop's_rate_per_s": {"100 °C": {"r²SCAN": 2.4, "PBEsol": 2.7, "RPBE": 2.9, "spread": 0.5}, "400 °C": {"r²SCAN": 7.3, "PBEsol": 7.5, "RPBE": 7.6, "spread": 0.3}}, "in_r²SCAN": {"start's_distance_from_the_void_Å": 0.5, "at_the_start": {"neighbours": {"Ru": {"count": 5, "shortest_Å": 2.27, "mean_Å": 2.51}, "Ta": {"count": 5, "shortest_Å": 2.56, "mean_Å": 2.84}}, "charge_e": 0.75, "volume_Å³": 10.1, "moment_μB": 0.0, "atoms_near": "Ru -1.33 0.99 1.55; Ru 1.74 -1.42 0.43; Ru -1.27 0.08 -2.07; Ru 1.81 0.44 -1.68; Ta -0.21 2.48 -0.61; Ta -0.50 -2.31 -1.30; Ta 0.51 -0.41 2.72; Ta 2.49 1.63 0.65; Ru -0.61 -2.69 1.31; Ta -3.01 -0.66 -0.28"}, "host_atoms_displaced_over_1_Å_at_the_start": {}, "rise_in_the_cell's_pressure_on_insertion_GPa": 2.09, "estimated_change_at_a_relaxed_volume_eV": {"solution_energy": -0.09, "barrier": -0.01}, "at_the_top": {"neighbours": {"Ru": {"count": 6, "shortest_Å": 2.4, "mean_Å": 2.74}, "Ta": {"count": 7, "shortest_Å": 2.47, "mean_Å": 3.17}}, "charge_e": 0.81, "volume_Å³": 10.8, "moment_μB": 0.0, "atoms_near": "Ru -2.18 -0.25 -0.99; Ru 2.25 0.41 -0.76; Ta 0.04 2.41 0.55; Ta -0.65 -2.46 0.01; Ru -0.95 0.61 2.37; Ru 1.75 -1.53 1.24; Ru 0.60 1.89 -2.24; Ta 1.47 -0.80 -2.85; Ta -2.92 -1.12 1.20; Ta -1.86 2.37 -1.54; Ru -2.74 1.83 0.81; Ta 2.67 1.51 1.68; Ru -0.94 -2.04 -2.79"}, "moving_most_across_the_top": "the guest", "at_the_end": {"neighbours": {"Ru": {"count": 7, "shortest_Å": 2.35, "mean_Å": 2.76}, "Ta": {"count": 5, "shortest_Å": 2.62, "mean_Å": 2.87}}, "charge_e": 0.8, "volume_Å³": 10.4, "moment_μB": 0.0}, "jump_Å": 1.95, "neighbours_left_behind": 4, "other_atoms_that_moved_over_1_Å": ["Ru 1.2"], "band": [[0.0, 0.0], [0.1, 0.05], [0.2, 0.15], [0.4, 0.28], [0.5, 0.4], [0.7, 0.56], [1.1], [1.3, 0.59], [1.6, 0.35], [1.9, 0.02], [1.9, -0.06]], "other_bands'_tops_eV": ["1.34", "1.34", "1.34", "1.71 (unfinished)", "1.87 (unfinished)", "1.90 (unfinished)"], "moved_with_spin": false, "rise_in_the_cell's_pressure_from_start_to_top_GPa": 0.07}}], "run_times": ["a search for paths on the learned potential PET-MAD-S 1.6 (101 atoms): 2,558 s on 16 vCPUs (Intel Xeon).", "r²SCAN relaxations and elastic bands in our DFT code, for a guest in a void, 16 runs (101 atoms): 38 to 379 s each on one H100.", "searches for saddles and their ends with a learned potential, and not DFT, 7 runs (101 atoms): 69 to 143 s each on one shared H100.", "searches for lower electronic states, and single points in r²SCAN, PBEsol and RPBE, in our DFT code, 6 runs (101 atoms): 127 to 227 s each on one H100.", "a search for paths on the learned potential PET-MAD-S 1.6, 2 runs (101 atoms): 1,802 to 2,071 s each on 4 vCPUs (AMD EPYC).", "r²SCAN relaxation of an element's crystal in our DFT code (1 atoms): 10 s on 8 vCPUs (AMD EPYC).", "PBEsol relaxation of an element's crystal in our DFT code (1 atoms): 8 s on 8 vCPUs (AMD EPYC).", "RPBE relaxation of an element's crystal in our DFT code (1 atoms): 8 s on 8 vCPUs (AMD EPYC).", "searches for lower electronic states, and single points in r²SCAN, PBEsol and RPBE, in our DFT code, 3 runs (100 atoms): 46 to 56 s each on one H200."]}